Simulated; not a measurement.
{"formula": "FeHfCl6", "space_group": "C2/c", "property": "phonon spectrum", "method": {"name": "harmonic phonons by finite displacements in r²SCAN+U+rVV10", "program": "Our DFT code for the forces and phonopy 4.13 for the interpolation, with our own scripts for the force constants and sums", "known_error": "In our tests of r²SCAN, 11 of 136 crystals with a measured structure had an imaginary mode, and in 7 crystals whose lowest mode was at 20i to 73i cm⁻¹, VASP's lay within 9 cm⁻¹ of it."}, "notes": ["The force constants are from frozen waves at 6 distinct wavevectors, on a superlattice that is at least 12 Å across.", "The LO–TO splitting is from Born charges and ε∞ found by perturbation theory in our DFT code with PBEsol+U, on the crystal as relaxed in PBEsol+U, with a U of 3.5 eV on Fe, so the longitudinal modes and the highest frequency are less sure than the rest.", "The zone's boundary is listed only where a wave doubles the cell.", "The dispersion's lines are in the reciprocal axes of the conventional cell, and run from Γ up to the wave that doubles the primitive cell. A point with * is interpolated, which is least sure for the lowest branches, and can make a real mode imaginary. At ζ = 0 the longitudinal modes have their shift for that direction.", "A negative frequency is an imaginary one.", "Wavevectors q are in the reciprocal axes of the conventional cell. After ≡ comes the shortest equivalent one.", "The values leave out spin–orbit coupling.", "The remaining notes are on the crystal's structure and ground state.", "The crystal's structure is within 0.1 Å of space group P-31c.", "In our tests on five chlorides and bromides, the gap in r²SCAN with a U was up to 1.5 eV too narrow.", "r²SCAN+U+rVV10 can choose the wrong magnetic order, or give one to a crystal that really has none.", "With a U, an order of the d orbitals can distort a crystal far more than it really does."], "caution": "Some of these results are doubtful; see the notes after them.", "values": {"has_imaginary_modes": true, "most_imaginary_frequency_cm-1": -155, "most_imaginary_at": "Γ", "highest_frequency_cm-1": 332, "optical_frequencies_at_gamma_cm-1": [-155, -153, 24, 24, 48, 78, 80, 88, 88, 90, 91, 101, 102, 116, 118, 128, 131, 132, 132, 139, 142, 148, 150, 164, 168, 209, 210, 222, 222, 225, 228, 239, 243, 256, 256, 273, 275, 293, 294, 295, 297, 301, 329, 330, 332], "frequencies_at_zone_boundary_cm-1": {"q = (0, 0, 1/2)": [-154, -154, 17, 17, 17, 17, 34, 34, 79, 79, 89, 89, 90, 90, 102, 102, 117, 117, 130, 130, 132, 132, 140, 140, 149, 149, 166, 166, 209, 209, 222, 222, 227, 227, 241, 241, 256, 256, 274, 274, 295, 295, 296, 296, 328, 328, 332, 332], "q = (1, 0, 0) ≡ (0, 1, 0)": [-117, -103, 38, 39, 53, 55, 66, 67, 76, 77, 87, 94, 96, 96, 104, 104, 108, 110, 120, 121, 123, 123, 144, 146, 162, 168, 172, 173, 207, 207, 219, 220, 241, 241, 248, 250, 259, 264, 275, 280, 283, 294, 301, 305, 309, 318, 330, 331], "q = (1, 0, 1/2) ≡ (0, 1, 1/2)": [-109, -109, 38, 38, 54, 54, 65, 65, 78, 78, 91, 91, 96, 96, 104, 104, 108, 108, 120, 120, 123, 123, 145, 145, 165, 165, 172, 172, 207, 207, 220, 220, 241, 241, 249, 249, 262, 262, 278, 278, 287, 287, 302, 302, 314, 314, 330, 330], "q = (1/2, 1/2, 0)": [-90, -79, 39, 39, 48, 51, 64, 66, 78, 78, 85, 90, 95, 95, 98, 100, 117, 117, 124, 124, 126, 126, 141, 144, 150, 152, 175, 180, 210, 212, 222, 223, 234, 235, 243, 243, 264, 271, 280, 281, 290, 293, 300, 304, 307, 318, 328, 329], "q = (1/2, 1/2, 1/2)": [-86, -83, 39, 39, 50, 50, 64, 65, 77, 81, 87, 88, 95, 95, 99, 100, 117, 117, 124, 124, 126, 127, 142, 144, 150, 151, 177, 178, 211, 212, 222, 223, 234, 235, 243, 243, 265, 269, 283, 285, 287, 287, 301, 302, 313, 315, 328, 328]}, "dispersion_cm-1": {"(ζ, 0, 0)": {"ζ = 0": [-153, -146, 0, 0, 0, 24, 24, 48, 78, 80, 88, 88, 90, 91, 101, 102, 116, 118, 128, 131, 132, 139, 141, 142, 150, 151, 164, 168, 210, 222, 222, 223, 228, 239, 241, 243, 256, 270, 273, 275, 294, 295, 297, 297, 323, 329, 330, 332], "ζ = 1/2*": [-91, -81, 43, 44, 58, 61, 66, 70, 71, 72, 80, 82, 90, 91, 99, 101, 117, 119, 124, 125, 127, 128, 144, 148, 153, 153, 176, 179, 212, 213, 216, 217, 238, 240, 242, 243, 263, 271, 279, 283, 285, 293, 304, 305, 307, 317, 326, 329], "ζ = 1": [-117, -103, 38, 39, 53, 55, 66, 67, 76, 77, 87, 94, 96, 96, 104, 104, 108, 110, 120, 121, 123, 123, 144, 146, 162, 168, 172, 173, 207, 207, 219, 220, 241, 241, 248, 250, 259, 264, 275, 280, 283, 294, 301, 305, 309, 318, 330, 331]}, "(0, ζ, 0)": {"ζ = 0": [-155, -153, 0, 0, 0, 24, 24, 48, 78, 80, 88, 88, 90, 91, 101, 102, 116, 128, 129, 131, 132, 132, 142, 143, 148, 150, 164, 168, 209, 210, 222, 225, 228, 239, 243, 256, 256, 260, 273, 280, 293, 294, 295, 301, 324, 330, 331, 332], "ζ = 1/2*": [-129, -122, -28, -24, 35, 45, 45, 53, 77, 81, 89, 91, 92, 93, 97, 100, 118, 119, 125, 125, 128, 128, 141, 145, 154, 158, 168, 171, 207, 209, 224, 226, 237, 240, 242, 255, 257, 260, 274, 280, 288, 295, 301, 302, 314, 322, 330, 332], "ζ = 1": [-117, -103, 38, 39, 53, 55, 66, 67, 76, 77, 87, 94, 96, 96, 104, 104, 108, 110, 120, 121, 123, 123, 144, 146, 162, 168, 172, 173, 207, 207, 219, 220, 241, 241, 248, 250, 259, 264, 275, 280, 283, 294, 301, 305, 309, 318, 330, 331]}, "(0, 0, ζ)": {"ζ = 0": [-155, -153, 0, 0, 0, 24, 24, 48, 78, 80, 88, 88, 90, 91, 102, 102, 116, 118, 128, 131, 132, 132, 139, 142, 148, 150, 164, 168, 209, 210, 222, 222, 226, 228, 239, 243, 256, 256, 273, 275, 294, 295, 296, 297, 322, 329, 330, 332], "ζ = 1/4*": [-155, -153, 9, 9, 18, 22, 22, 45, 79, 80, 89, 89, 90, 91, 102, 102, 116, 118, 129, 130, 132, 132, 139, 141, 148, 150, 164, 167, 209, 210, 222, 222, 226, 227, 240, 243, 256, 256, 273, 275, 294, 295, 296, 296, 324, 330, 331, 332], "ζ = 1/2": [-154, -154, 17, 17, 17, 17, 34, 34, 79, 79, 89, 89, 90, 90, 102, 102, 117, 117, 130, 130, 132, 132, 140, 140, 149, 149, 166, 166, 209, 209, 222, 222, 227, 227, 241, 241, 256, 256, 274, 274, 295, 295, 296, 296, 328, 328, 332, 332]}}, "density_of_states": {"bin_width_cm-1": 20, "percent_of_modes": [1, 3, 5, 7, 11, 5, 9, 8, 4, 0, 5, 6, 6, 6, 7, 7, 5], "percent_imaginary": 4.8}, "mean_frequency_cm-1": null, "zero_point_energy_meV_per_atom": null, "vibrational_entropy_J_per_K_mol_atoms": null, "isochoric_heat_capacity_J_per_K_mol_atoms": null}, "structure": {"cell": {"a": 6.262, "b": 10.839, "c": 11.688, "beta": 90.21}, "sites": [["Fe", "4e", 0, 0.0005, 0.25], ["Hf", "4e", 0, 0.3363, 0.25], ["Cl", "8f", 0.1467, 0.1691, 0.3695], ["Cl", "8f", 0.1721, 0.4893, 0.3724], ["Cl", "8f", 0.1773, 0.1581, 0.8695]], "relaxed_in": "r²SCAN+U+rVV10 (U = 2.5 eV on Fe)", "starting_structure": "a measured one from the Crystallography Open Database"}, "ground_state": {"method": "r²SCAN+U+rVV10", "program": "our DFT code", "energy_above_hull_meV_per_atom": 0, "magnetic_order": "antiferromagnetic", "kind_of_order_is_decided_in_this_method": false}, "notes_on_the_results": {"notes": ["There are imaginary modes at 6 of the 6 wavevectors that were calculated. The lowest calculated mode is 155i cm⁻¹ at Γ. It has 59% of its kinetic energy on Cl, 23% on Hf and 19% on Fe. So the crystal would distort at 0 K, unless zero-point motion prevents it. Heat can make such a structure stable, which harmonic phonons can't show.", "The optical frequencies at Γ are without the shift of the longitudinal modes, which takes none above the highest.", "The sums over the modes don't count as values, since they need every mode to be real. With every imaginary mode, which is 4.8% of all, taken as a real one of the same size, the sums over the zone give a mean frequency of 172 cm⁻¹, a zero-point energy of 32.0 meV per atom, and at 298 K an entropy of 35.0 and a heat capacity of 23.2 J/(K·mol of atoms). The lowest gap in the spectrum runs from 183 to 204 cm⁻¹.", "The forces are those of its calculated antiferromagnetic order at 0 K.", "Its d or f orbitals are ordered, and how its modes split depends on which of their states the search found.", "The remaining notes are on the crystal's structure and ground state.", "The crystal's relaxation began in space group P-31c with 16 atoms in the primitive cell, and didn't keep that symmetry.", "The magnetic order is undecided, since the lowest states are too close to rank with confidence."]}, "run_times": {"this_property": ["Our DFT code, r²SCAN+U+rVV10 single point, 112 runs (spin-polarised): from 31 s (16 atoms, 64 k-points) to 6.5 min (32 atoms, 32 k-points) on 16 vCPUs (AMD EPYC), summing to 5.7 h.", "Our DFT code, PBEsol+U single point, 4 runs (16 atoms, spin-polarised): from 13 s to 2.1 min (both of those: 24 k-points) on 4 vCPUs (Intel Xeon), summing to 3.1 min.", "Our DFT code, PBEsol+U search for the lowest filling of the orbitals, 2 runs (16 atoms, spin-polarised, light settings): 28 s (9 k-points) and 98 s (12 k-points) on 4 vCPUs (Intel Xeon 6975P-C).", "Our DFT code, PBEsol+U relaxation (16 atoms, 24 k-points, spin-polarised, 9 steps): 32 s on 16 vCPUs (AMD EPYC).", "Our DFT code, PBEsol+U relaxation (16 atoms, 24 k-points, spin-polarised, 2 steps): 26 s on 4 vCPUs (Intel Xeon 6975P-C).", "Our DFT code, PBEsol+U relaxation (16 atoms, 108 k-points, spin-polarised, 2 steps): 4 s on one H100 GPU.", "Our DFT code, PBEsol+U single point with band energies, 3 runs (16 atoms, 108 k-points, spin-polarised): from 92 s (bands at 26 k-points) to 1.7 min (bands at 51 k-points) on 4 vCPUs (Intel Xeon), summing to 4.9 min.", "Our DFT code, PBEsol+U DFPT permittivity and Born charges with their ground state (16 atoms, 48 k-points, spin-polarised): 94 s on one H100 GPU.", "phonopy, phonon spectrum and thermal properties from given force constants (16 atoms): 4 s on 4 vCPUs (AMD EPYC).", "phonopy, phonon density of states from given force constants (16 atoms): 2 s on 4 vCPUs (AMD EPYC).", "phonopy, phonon dispersion from given force constants (16 atoms): 1 s on 4 vCPUs (AMD EPYC).", "Together these used 92 vCPU-hours and 98 s of an H100."]}}